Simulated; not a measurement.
{"formula": "TcOCl4", "space_group": "P2_1/c", "property": "relaxed structure and formation energy", "method": {"name": "r²SCAN+rVV10", "program": "dft", "known_error": "On crystals of molecules or chains in our tests, it missed measured formation enthalpies by 0.07 eV per atom and volumes by 3% on average. Its competing phases and elements may have used any of our builds. Put on one zero, their energies agreed within 0.13 meV per atom in nine of ten, but about one magnetic run in fifty ended in another state."}, "notes": ["A learned potential took the relaxation's first steps, and DFT finished it. No distortion of lower symmetry was looked for, except any that an order of spins or orbitals brings, so the crystal may be unstable against one.", "The hull is built from a list of measured and predicted phases of these elements, in the same method. Most of those were relaxed by a learned potential and then loosely by DFT, which in a few left the potential's cell as it was.", "In our tests the cohesive energies of 22 transition metals missed by 0.4 eV per atom on average, and a compound carries its elements' errors in proportion.", "The density takes Tc's mass number as 98.", "The cohesive energy is relative to free atoms, and not to free molecules.", "A label such as Cl1 counts that element's sites, in the structure's order.", "The formation energy is relative to hcp Tc, O₂ molecules and Cl₂ molecules.", "Our list of phases has no other structure of this formula, so none was compared.", "Technetium has no stable isotope, so this crystal is radioactive.", "Without a U, the gap in r²SCAN+rVV10 of a compound with moments on an open d shell can be several times too narrow.", "r²SCAN+rVV10 can choose the wrong magnetic order, or give one to a crystal that really has none."], "structure": {"cell": {"a": 8.918, "b": 5.542, "c": 11.915, "beta": 107.9}, "sites": [["Tc", "4e", 0.2402, 0.0969, 0.4655], ["O", "4e", 0.1087, 0.2179, 0.986], ["Cl", "4e", 0.1, 0.6859, 0.8376], ["Cl", "4e", 0.2717, 0.6923, 0.1064], ["Cl", "4e", 0.3031, 0.2505, 0.31], ["Cl", "4e", 0.4738, 0.2471, 0.0812]], "relaxed_in": "r²SCAN+rVV10", "before_relaxation": {"source": "a guess, made by putting other elements into another crystal's structure, and relaxing or resizing it with learned potentials", "space_group": "P2_1/c", "cell": {"a": 9.312, "b": 5.782, "c": 12.565, "beta": 108.21}, "sites": [["Tc", "4e", 0.2369, 0.1242, 0.467], ["O", "4e", 0.1126, 0.1936, 0.9839], ["Cl", "4e", 0.1033, 0.6553, 0.8497], ["Cl", "4e", 0.2732, 0.6519, 0.102], ["Cl", "4e", 0.3017, 0.2472, 0.3168], ["Cl", "4e", 0.4664, 0.2405, 0.0738]]}}, "values": {"formation_energy_eV_per_atom": -0.998, "energy_above_hull_meV_per_atom": 0, "cohesive_energy_eV_per_atom": 3.46, "band_gap_eV": 1.08, "gap_is_direct": true, "least_direct_gap_eV": 1.08, "density_g_per_cm3": 3.03, "volume_Å3_per_atom": 23.35, "magnetic_order": "antiferromagnetic", "kind_of_order_is_decided_in_this_method": true, "net_moment_μB_per_formula_unit": 0.0, "dimensions_of_bonding": 0, "is_polar": false, "nearest_neighbours_Å": {"Tc–O": 1.63, "Tc–Cl": 2.26}, "neighbours": {"Tc": "1 O at 1.63 Å and 4 Cl (1 at 2.26, 2 at 2.27 and 1 at 2.28 Å) [TcOCl₄ square pyramid]", "O": "1 Tc at 1.63 Å", "Cl1": "1 Tc at 2.27 Å", "Cl2": "1 Tc at 2.27 Å", "Cl3": "1 Tc at 2.26 Å", "Cl4": "1 Tc at 2.28 Å"}, "lowest_mixture_of_other_formulas": [{"formula": "TcOCl3", "space_group": "C2/m", "share_of_atoms": 0.833, "formation_energy_eV_per_atom": -1.132, "structure_is_from": "our own calculations"}, {"formula": "Cl2", "space_group": "Cmce", "share_of_atoms": 0.167, "formation_energy_eV_per_atom": -0.207, "structure_is_from": "the Materials Project"}], "energy_above_that_mixture_meV_per_atom": -20}, "notes_on_the_results": {"notes": ["The strongest bonds, judged by their lengths, form separate TcOCl₄ groups, and the shortest contact between those is O–O at 3.18 Å.", "The band gap is direct, at the zone-boundary point k = (0.5, 0, 0). Here k is in the reciprocal axes of the conventional cell."]}, "run_times": {"relaxation_and_ground_state": ["The learned potential PET-MAD, first guess at the structure, which DFT may not use (24 atoms): 13 s on 4 vCPUs (AMD EPYC).", "r²SCAN+rVV10 single point, 17 runs (spin-polarised): from 8 s (24 atoms, 16 k-points, light settings) to 22 s (48 atoms, 8 k-points, light settings) on 16 vCPUs (Intel Xeon), summing to 3.8 min.", "r²SCAN+rVV10 single point (24 atoms, 12 k-points, light settings): 14 s on 4 vCPUs (Intel Xeon).", "r²SCAN+rVV10 relaxation, 4 runs (24 atoms, spin-polarised): from 35 s (18 k-points, 9 steps) to 97 s (80 k-points, 4 steps) on 16 vCPUs (Intel Xeon), summing to 4.5 min.", "r²SCAN+rVV10 single point with band energies, 2 runs (24 atoms, 80 k-points, spin-polarised): 65 s (bands at 5 k-points) and 95 s (bands at 56 k-points) on 16 vCPUs (Intel Xeon).", "Together these used 3.0 vCPU-hours."]}}